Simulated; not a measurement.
{"formula": "MgB7", "space_group": "Imma", "property": "surface energy and band edges", "of": {"face": "(1 1 0)", "terminations": ["half a plane of B, with B at 0.25 Å, 3 B at 0.40 Å, B at 0.66 Å, Mg at 0.82 Å, B at 0.98 Å, 3 B at 1.23 Å, B at 1.38 Å, 2 B at 1.66 Å, Mg at 2.11 Å, 2 B at 2.56 Å, B at 2.84 Å, 3 B at 2.99 Å, B at 3.25 Å, Mg at 3.40 Å, B at 3.56 Å, 3 B at 3.82 Å, B at 3.97 Å, 2 B at 4.25 Å and Mg at 4.70 Å beneath it as cut", "half a plane of B, with Mg at 0.43 Å, 2 B at 0.88 Å, B at 1.16 Å, 3 B at 1.31 Å, B at 1.56 Å, Mg at 1.72 Å, B at 1.88 Å, 3 B at 2.13 Å, B at 2.28 Å, 2 B at 2.56 Å, Mg at 3.01 Å, 2 B at 3.46 Å and B at 3.74 Å beneath it as cut"]}, "method": {"name": "r²SCAN on a slab, with HSE06 for the band edges that are marked so", "program": "dft", "known_error": "We haven't tested such a face's values against measurement."}, "notes": ["The surface stress is rough: in our test on one face of a metal, it went from 0.8 to 1.9 N/m with the mesh and the thickness.", "The cut leaves half of one plane on each side, and a face that ends in a whole plane can have very different values.", "The slab's two sides differ, so its energy and stress are their means, and any pair of numbers is in the order of the terminations.", "The slab is bare and stoichiometric. A learned potential (PET-OMat) chose its cut and starting positions, from which r²SCAN relaxed it, with its middle held. A reconstruction may have been missed.", "The remaining notes are on the crystal's structure and ground state.", "The gap in r²SCAN is typically 20 to 30% too narrow, by our tests."], "caution": "Some of these results are doubtful; see the notes after them.", "structure": {"cell": {"a": 5.957, "b": 10.436, "c": 8.1}, "sites": [["Mg", "4c", 0.25, 0.25, 0.25], ["Mg", "4e", 0, 0.25, 0.6348], ["B", "8h", 0, 0.0825, 0.1761], ["B", "8h", 0, 0.1411, 0.3843], ["B", "8h", 0, 0.1662, 0.9755], ["B", "16j", 0.1557, 0.0637, 0.8368], ["B", "16j", 0.2468, 0.078, 0.0447]], "relaxed_in": "r²SCAN", "starting_structure": "a measured one from the Crystallography Open Database", "slab": {"atoms": 192, "thickness_A": 15.5, "surface_cell": {"a": 7.25, "b": 13.55, "gamma": 97.7}}}, "values": {"mean_surface_energy_J_per_m2": 2.85, "ionisation_energy_eV": null, "electron_affinity_eV": null, "mean_tensile_surface_stress_averaged_over_directions_N_per_m": 0.5, "outer_atoms_move_out_from_slab_middle_A": [{"B": -0.37}, {"B": -1.24}]}, "ground_state": {"method": "r²SCAN", "program": "dft", "energy_above_hull_meV_per_atom": 0, "magnetic_order": "none"}, "notes_on_the_results": {"notes": ["Once relaxed, the slab seems to have an electric field inside, which tilts its levels from one face to the other. So its levels are unreliable, and aren't given as values.", "Relaxing forms new B–B bonds of 1.62 Å in place of severed ones.", "It moves B atoms by up to 1.5 Å, so the values are of a face that has rearranged, and may no longer end as it was cut.", "The slab has no gap, because its faces have states of their own or charge passes between them. Moments or a larger reconstruction could open a gap and lower the energy.", "The cut breaks 28.8 B–B (1.74 to 1.85 Å) and 20.5 Mg–B (2.17 to 2.76 Å) bonds per nm², besides 8.2 Mg–B (2.82 to 2.84 Å) contacts, for the two new faces together.", "Another cut of this face gives 2.99 J/m², as the mean of its two sides.", "Another cut of this face gives 2.9 J/m², as the mean of its two sides.", "Another cut of this face gives 3.01 J/m²."]}, "run_times": {"this_property": ["The learned potential PET-OMat, first guess at the structure, which DFT may not use (32 atoms): 7 s on 4 vCPUs (AMD EPYC).", "The learned potential PET-OMat, screening and relaxations of candidate slabs, 4 runs: from 2.5 min (at most 200 atoms, 1 face) to 9.3 min (at most 128 atoms, 12 faces) on 16 vCPUs, summing to 21 min.", "r²SCAN single point, 29 runs: from 14 s (64 atoms, 16 k-points, cell with vacuum) to 34 min (192 atoms, 32 k-points, cell with vacuum) on 16 vCPUs, summing to 2.9 h.", "r²SCAN single point, 4 runs: from 4 s (32 atoms, 45 k-points) to 26 s (64 atoms, 6 k-points, cell with vacuum) on 4 vCPUs (AMD EPYC), summing to 45 s.", "r²SCAN relaxation in a fixed cell, 15 runs (cell with vacuum): from 54 s (64 atoms, 9 k-points, 7 steps) to 67 min (192 atoms, 15 k-points, 6 steps) on 16 vCPUs, summing to 3.4 h.", "r²SCAN single point with band energies, 3 runs (cell with vacuum): from 3.0 min (96 atoms, 12 k-points, bands at 22 k-points) to 15 min (192 atoms, 12 k-points, bands at 17 k-points) on 16 vCPUs (AMD EPYC), summing to 22 min.", "r²SCAN single point with band energies, 2 runs (32 atoms, bands at 1 k-point): 4 s (45 k-points) and 5 s (32 k-points) on 4 vCPUs (AMD EPYC).", "HSE06 single point with band energies (32 atoms, 45 k-points, bands at 6 k-points): 1.7 min on 16 vCPUs (Intel Xeon).", "HSE06 single point, 5 runs (cell with vacuum): from 7.3 min (64 atoms, 6 k-points) to 1.9 h (128 atoms, 6 k-points) on 16 vCPUs, summing to 3.2 h.", "HSE06 single point (128 atoms, 6 k-points, cell with vacuum): 26 min on 32 vCPUs (AMD EPYC).", "Together these used 178 vCPU-hours.", "These runs were for 6 cuts of its faces together."]}}